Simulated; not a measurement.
{"formula": "Sc2Au8Ga", "space_group": "Immm", "property": "relaxed structure and formation energy", "method": {"name": "r²SCAN", "program": "our DFT code", "known_error": "On alloys and other crystals with few anions or none in our tests, it missed measured formation enthalpies by 0.05 eV per atom and volumes by 1.5% on average. Its competing phases and elements may have used any of our builds. Put on one zero, their energies agreed within 0.13 meV per atom in nine of ten, but about one magnetic run in fifty ended in another state."}, "notes": ["A learned potential took the relaxation's first steps, and DFT finished it. No distortion of lower symmetry was looked for, except any that an order of spins or orbitals brings, so the crystal may be unstable against one.", "The values with spin–orbit coupling rest on a further run, with no atom moved. All the others leave it out. In our tests on six compounds, our DFT code and VASP differed by 0.01 eV per atom on average in the coupling's effect on the formation energy.", "The hull is built from a list of measured and predicted phases of these elements, in the same method. Most of those were relaxed by a learned potential and then loosely by DFT, which in a few left the potential's cell as it was.", "In our tests the cohesive energies of 22 transition metals missed by 0.4 eV per atom on average, and a compound carries its elements' errors in proportion.", "The states at the Fermi level are averaged over about 0.1 eV.", "A label such as Au1 counts that element's sites, in the structure's order.", "The formation energy is relative to hcp Sc (ferromagnetic in r²SCAN, unlike the real metal; the moments lower that metal by about 40 meV per Sc atom), fcc Au and α-Ga.", "Our list of phases has no other structure of this formula, so none was compared."], "structure": {"cell": {"a": 4.743, "b": 6.501, "c": 12.938}, "sites": [["Sc", "4i", 0, 0, 0.1988], ["Au", "4g", 0, 0.2204, 0], ["Au", "4j", 0.5, 0, 0.3247], ["Au", "8l", 0, 0.2826, 0.3679], ["Ga", "2c", 0.5, 0.5, 0]], "relaxed_in": "r²SCAN", "before_relaxation": {"source": "a calculated one from the Alexandria database", "space_group": "Immm", "cell": {"a": 4.776, "b": 6.566, "c": 13.11}, "sites": [["Sc", "4i", 0, 0, 0.1979], ["Au", "4g", 0, 0.2201, 0], ["Au", "4j", 0.5, 0, 0.3254], ["Au", "8l", 0, 0.2823, 0.3669], ["Ga", "2c", 0.5, 0.5, 0]]}}, "values": {"formation_energy_eV_per_atom": -0.493, "energy_above_hull_meV_per_atom": 63, "cohesive_energy_eV_per_atom": 3.97, "band_gap_eV": 0.0, "states_at_fermi_level_per_eV_per_atom": 0.27, "unenhanced_sommerfeld_coefficient_mJ_per_K2_per_mol_of_atoms": 0.64, "density_g_per_cm3": 14.45, "volume_Å3_per_atom": 18.13, "magnetic_order": "none", "formation_energy_with_spin_orbit_eV_per_atom": -0.506, "band_gap_with_spin_orbit_eV": 0.0, "states_at_fermi_level_with_spin_orbit_per_eV_per_atom": 0.27, "dimensions_of_bonding": 3, "is_polar": false, "nearest_neighbours_Å": {"Au–Ga": 2.51, "Au–Au": 2.83, "Sc–Au": 2.86}, "neighbours": {"Sc": "12 Au at 2.86 to 3.26 Å [anticuboctahedron]", "Au1": "7 Au (1 at 2.87, 2 at 2.91 and 4 at 2.92 Å), 2 Sc at 2.94 Å and 2 Ga at 2.99 Å", "Au2": "8 Au (2 at 2.87, 2 at 2.91 and 4 at 3.05 Å), 4 Sc (2 at 2.88 and 2 at 3.26 Å) and 2 Ga at 3.28 Å", "Au3": "1 Ga at 2.51 Å, 6 Au at 2.83 to 3.05 Å and 3 Sc (1 at 2.86 and 2 at 2.89 Å)", "Ga": "12 Au (4 at 2.51, 4 at 2.99 and 4 at 3.28 Å) [distorted cuboctahedron]"}, "shortest_distances_of_other_pairs_Å": {"Sc–Ga": 3.9}, "lowest_mixture_of_other_formulas": [{"formula": "ScAu4", "space_group": "I4/m", "share_of_atoms": 0.682, "formation_energy_eV_per_atom": -0.582, "structure_is_from": "the Materials Project"}, {"formula": "AuGa", "space_group": "Pnma", "share_of_atoms": 0.182, "formation_energy_eV_per_atom": -0.219, "structure_is_from": "the Materials Project"}, {"formula": "ScAu2", "space_group": "I4/mmm", "share_of_atoms": 0.136, "formation_energy_eV_per_atom": -0.874, "structure_is_from": "the Materials Project"}], "energy_above_that_mixture_meV_per_atom": 63}, "notes_on_the_results": {"notes": ["No lower state came from starting with parallel or opposed spins."]}, "run_times": {"relaxation_and_ground_state": ["The learned potential PET-MAD, first guess at the structure, which DFT may not use (11 atoms): 22 s on 4 vCPUs (AMD EPYC).", "Our DFT code, r²SCAN single point, 9 runs (11 atoms): from 8 s (160 k-points, light settings) to 37 s (160 k-points, spin-polarised, light settings) on 4 vCPUs, summing to 3.2 min.", "Our DFT code, r²SCAN single point, 4 runs (22 atoms, spin-polarised, light settings): from 15 s (120 k-points) to 41 s (80 k-points) on 16 vCPUs, summing to 1.9 min.", "Our DFT code, r²SCAN relaxation (11 atoms, 192 k-points, 6 steps): 9 s on 16 vCPUs (AMD EPYC).", "Our DFT code, r²SCAN single point with band energies (11 atoms, 240 k-points, bands at 171 k-points): 19 s on 16 vCPUs (Intel Xeon).", "Our DFT code, r²SCAN single point with density of states (11 atoms, 135 k-points, 1,080-point k-mesh for the density of states): 16 s on 16 vCPUs (Intel Xeon).", "Our DFT code, r²SCAN+SOC single point with density of states (11 atoms, 135 k-points, 1,080-point k-mesh for the density of states): 26 s on 16 vCPUs (AMD EPYC).", "Together these used 63 vCPU-minutes."]}}